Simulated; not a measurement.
{"formula": "SrIn2F6", "space_group": "C2/c", "property": "effective masses", "method": {"name": "r²SCAN without spin–orbit coupling or phonons, as the bare bands' conductivity masses, averaged over each edge's carriers at 300 K", "program": "The DFT code and BoltzTraP2 26.3.1", "known_error": "We have no test on bands as narrow as its holes', whose masses depend strongly on the functional, and whose real carriers often hop as small polarons, while in our tests the electrons' masses of 12 semiconductors were 8% off HSE06's."}, "notes": ["A carrier's mass is the harmonic mean over directions.", "The distance to the next band is the least at one k-point, among the states within 0.1 eV of the edge.", "Coordinates of k are in the reciprocal axes of the conventional cell.", "The remaining notes are on the crystal's structure and ground state.", "The gap of a halide in r²SCAN is typically 25 to 35% too narrow, by our tests."], "values": {"electron_mass_mₑ": 1.2, "electron_masses_by_direction_mₑ": {"at 3° from c": 0.68, "at 3° from the normal to the bc plane": 1.1, "along b": 5.9}, "electron_density_of_states_mass_mₑ": 2.8, "effective_density_of_conduction_states_at_300_K_per_cm3": 1.2e+20, "conduction_bottom_at": "near k = (0.65, 0, 0)", "distance_to_the_next_conduction_band_eV": 1.52, "hole_mass_mₑ": 4.1, "hole_masses_by_direction_mₑ": {"at 6° from c": 1.6, "along b": 16, "at 6° from the normal to the bc plane": 23}, "hole_density_of_states_mass_mₑ": 6.6, "effective_density_of_valence_states_at_300_K_per_cm3": 4.2e+20, "valence_top_at": "Γ", "distance_to_the_next_valence_band_eV": 0.44}, "structure": {"cell": {"a": 9.322, "b": 11.193, "c": 7.443, "beta": 109.47}, "sites": [["Sr", "4e", 0, 0.0627, 0.25], ["In", "8f", 0.1557, 0.4047, 0.3072], ["F", "8f", 0.1081, 0.0881, 0.595], ["F", "8f", 0.1841, 0.2214, 0.2917], ["F", "8f", 0.2118, 0.4879, 0.0733]], "relaxed_in": "r²SCAN", "starting_structure": "a calculated one from the Alexandria database"}, "ground_state": {"method": "r²SCAN", "program": "dft", "energy_above_hull_meV_per_atom": 91, "magnetic_order": "none"}, "run_times": {"this_property": ["r²SCAN single point with band energies, 5 runs (18 atoms, 24 k-points): from 9 s (bands at 52 k-points) to 36 s (bands at 320 k-points) on 16 vCPUs (AMD EPYC), summing to 1.9 min.", "r²SCAN single point with band energies (18 atoms, 24 k-points, bands at 1 k-point): 10 s on 4 vCPUs (AMD EPYC).", "BoltzTraP2, band interpolation and Boltzmann transport (18 atoms, 3 bands, 559 irreducible k-points): 5 s on 4 vCPUs (AMD EPYC).", "Together these used 32 vCPU-minutes."]}}